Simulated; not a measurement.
{"formula": "K6HF5", "space_group": "C2/m", "property": "orbital make-up of the electronic states", "method": {"name": "r²SCAN, with Löwdin's projections of the states", "program": "our DFT code", "known_error": "In our tests on 61 crystals, our DFT code and VASP agreed within 0.05 eV on a centre and 1 point on a share nine times in ten, but another choice of orbitals often changes a share by 10 to 60% of itself, and typically moves a centre by 0.1 eV, or by 0.3 for an early metal's d and 0.7 for a metal's p."}, "notes": ["Our DFT code projects the states on free atoms' orbitals, made orthogonal by Löwdin's method, and our own script averages over energy, so counts and shares are approximate.", "A shell's centre is the mean energy of the middle 80% of its filled states, over all its element's atoms, and its marks are the means around their 10% and 90% points. Its count includes its share of the bonds, so a formally empty shell has one too.", "What a shell has below the lowest energy that is counted, as in the 2s bands of N, O and F, is left out, so its count can be short.", "Energies are from the valence-band top, and states are counted down to −12 eV, or −17 for K 3p. A shell may have gaps between its marks, so its centre is a mean and needn't be a level. Weight in a distant band can pull a mark far out, and the centre too.", "The shares of the highest filled and the lowest empty state are means over any states that are degenerate with them. Those within 0.3 eV can differ, since a flatter band nearby can outweigh that state.", "The remaining notes are on the crystal's structure and ground state.", "The gap in r²SCAN is typically 20 to 30% too narrow, by our tests."], "caution": "Some of these results are doubtful; see the notes after them.", "values": {"filled_shells": {"K 3p": {"electrons_per_atom": 6.0, "centre_eV": -12.29, "lower_mark_eV": -12.5, "upper_mark_eV": -12.1}, "H 1s": {"electrons_per_atom": 1.6, "centre_eV": -0.05, "lower_mark_eV": -0.1, "upper_mark_eV": 0.0}, "F 2p": {"electrons_per_atom": 5.8, "centre_eV": -2.86, "lower_mark_eV": -3.1, "upper_mark_eV": -2.7}}, "shares_within_0.3_eV_of_the_valence_band_top_percent": {"H 1s": 78, "F 2p": 2, "the rest": 19}, "shares_within_0.3_eV_of_the_conduction_band_bottom_percent": {"H 1s": 9, "F 2p": 2, "the rest": 90}, "shares_of_the_highest_filled_state_percent": {"H 1s": 79, "F 2p": 3, "the rest": 18}, "shares_of_the_lowest_empty_state_percent": {"H 1s": 17, "the rest": 83}}, "structure": {"cell": {"a": 6.565, "b": 11.37, "c": 6.564, "beta": 109.49}, "sites": [["K", "4i", 0.2551, 0, 0.7451], ["K", "8j", 0.2456, 0.33, 0.7474], ["H", "2a", 0, 0, 0], ["F", "2d", 0, 0.5, 0.5], ["F", "4g", 0, 0.3332, 0], ["F", "4h", 0, 0.1661, 0.5]], "relaxed_in": "r²SCAN", "starting_structure": "a calculated one from the Alexandria database"}, "ground_state": {"method": "r²SCAN", "program": "our DFT code", "energy_above_hull_meV_per_atom": 2, "magnetic_order": "none"}, "notes_on_the_results": {"notes": ["The highest energy at which K 3p holds most of the states is −12.07 eV, and the next band begins 8.80 eV above that.", "The rest of the states lies in shells that aren't named, such as most elements' outer s, or in no orbital, as between the atoms. At the conduction-band bottom it is so large that the named shells are a poor description. Most metals' empty p shells aren't projected on, so their neighbours' counts and shares take in part of that weight."]}, "run_times": {"this_property": ["Our DFT code, r²SCAN single point with density of states (12 atoms, 100 k-points, 900-point k-mesh for the density of states): 42 s on 16 vCPUs (Intel Xeon)."]}}